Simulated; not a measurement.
{"formula": "V4Cr3Al", "space_group": "P4/mmm", "property": "magnetocrystalline anisotropy and orbital moments", "method": {"name": "r²SCAN with spin–orbit coupling, in the projected form, by second variation, summed by tetrahedra, without the spins' canting", "program": "dft", "known_error": "On 20 ferromagnetic metals in our tests, given their measured structures and orders, it had the measured easy direction for 16 and the anisotropy constant within a factor of two for 10, but another order can reverse its sign. r²SCAN has no unique form for spins that can tilt. On 60 random magnets with small cells, in the DFT code but with smearing, older PAW data and coarser k-meshes, the spin–orbit part in its multicollinear form, which we trust less, differed from the projected form's by a median of 21%, and had the other sign for 6."}, "notes": ["The anisotropy is for 0 K, and includes the dipolar energy. We haven't tested the orbital moments against measurements.", "The remaining notes are on the crystal's structure and ground state.", "r²SCAN puts the magnetic metals Cr, Fe and Co too low in energy beside many of their compounds, so one that has been made can seem unstable, most of all where that element is among its competing phases.", "r²SCAN can give a metal moments that are too large, or that the real one lacks, and can choose the wrong order."], "values": {"anisotropy_constant_MJ_per_m3": 0.15, "anisotropy_energy_meV_per_magnetic_atom": 0.014, "easy_axis": "c", "direction_is_clear_of_the_k_point_error": true, "orbital_moments_μB": {"spins along c": {"V": -0.018, "Cr1": -0.007, "Cr2": -0.01, "Cr3": -0.001}, "spins along a": {"V": -0.015, "Cr1": -0.008, "Cr2": -0.009, "Cr3": -0.005}}}, "structure": {"cell": {"a": 4.195, "c": 5.926}, "sites": [["V", "4i", 0, 0.5, 0.2369], ["Cr", "1a", 0, 0, 0], ["Cr", "1b", 0, 0, 0.5], ["Cr", "1c", 0.5, 0.5, 0], ["Al", "1d", 0.5, 0.5, 0.5]], "relaxed_in": "r²SCAN", "starting_structure": "a calculated one from the Alexandria database"}, "ground_state": {"method": "r²SCAN", "program": "dft", "energy_above_hull_meV_per_atom": 96, "magnetic_order": "ferrimagnetic"}, "notes_on_the_results": {"notes": ["In the calculated order, spins are opposed in all of the Cr1–V pairs at 2.52 Å and in all of the Cr3–V pairs at 2.52 Å. An element's sites are numbered as they come in the structure. The real crystal's pattern can be another.", "Spin–orbit coupling is added to the collinear state by second variation. In r²SCAN the spin moments within atomic spheres are V −0.91, Cr1 1.55, Cr2 1.61, Cr3 1.19 μB. The magnetic atoms are taken to be those of V, Cr1, Cr2 and Cr3.", "The easy axis is c. Spins at right angles to it, along a, cost 0.0139 meV per magnetic atom more, so K = 0.150 MJ/m³, to within about 0.027 from the k-points and how they are summed.", "In meV per magnetic atom, the energy along a less that along c is made of +0.0074 from spin–orbit coupling in second variation with smearing, +0.0051 from removing the smearing and +0.0015 from the dipolar fields between the atoms (without a sample's shape). Half the change in each element's spin–orbit energy is V +0.0045, Cr +0.0029, Al +0.0000. That splits what two elements cause together equally between them, and would add up to the first part if second order were exact. The shares leave out what removing the smearing adds, so they are at best a rough guide to which element causes the anisotropy.", "Orbital moments are means over a site's atoms, projected on orthogonalised (Löwdin) atomic orbitals, in second variation, and positive where parallel to the atom's spin.", "The dipolar part is summed over the spin density of the run without spin–orbit coupling. It leaves out each atom's field on itself, taking an atom to be all the points that lie nearest to it.", "In its projected form, r²SCAN sees the spin density only along the direction that is being tested, so a tilt of the spins away from that direction has no exchange field. Symmetry lets the spins cant when they lie along some of these directions. The projected form leaves out the energy of that canting, which can exceed the whole anisotropy, and reverse its sign.", "The finest k-mesh has 4,536 points. The directions' energies are summed on it by tetrahedra, which have no smearing but converge more slowly with the k-mesh. The density, the spin and orbital moments and the elements' shares have a Gaussian smearing of 0.1 eV. The PAW data and the cutoff, of 528 eV, are the defaults of the DFT code."]}, "run_times": {"this_property": ["r²SCAN single point (8 atoms, 567 k-points, spin-polarised): 33 s on 4 vCPUs (Intel Xeon).", "NumPy and SciPy, dipolar sum over the spin density: 5 s on 4 vCPUs (Intel Xeon).", "r²SCAN single point with force-theorem magnetic anisotropy, continued from the converged state (8 atoms, 567 k-points, 4,536-point k-mesh for the non-self-consistent bands, spin-polarised): 6.0 min on 4 vCPUs (Intel Xeon).", "Together these used 26 vCPU-minutes."]}}